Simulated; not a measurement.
{"what": "the Ti 2p and O 1s XPS lines at a defect", "defect": "a vacancy of C", "place": "2.0 Å inside the electrode from interface 1", "stack": "amorphous HfO₂ between Ti₃AlC(001) electrodes", "series": ["XPS lines: The electrode's outermost C site at interface 1, in a stack of amorphous HfO₂ between Ti₃AlC(001) electrodes, by what takes it"], "model": "The clean cell has 285 atoms and an area of 139 Å², with sides of 11.8 and 11.8 Å. It repeats the electrode and the oxide with no vacuum, so it's a shorted capacitor with two interfaces, whose outer planes of metal are 18.5 Å apart. The electrode is 5 atomic planes of cubic antiperovskite Ti₃AlC(001), ending in its planes of Ti and Al, as a stand-in for TiAlC. It has r²SCAN's lattice. The oxide has its exact formula, with no further oxygen for the electrode. So thin a glass lies partly in layers along the electrodes. The learned potential PET-MAD melted the oxide and cooled it over 19 ps to its bulk's density, with springs that kept the electrode whole and the layers from mixing. r²SCAN took the lowest of 3 such stacks, tried 14 local disturbances on it (none of the last round lowered it by over 0.06 eV), and relaxed its atoms and period. It is one model, and a real interface has many structures. A barrier comes from a straight line through the oxide's inner potentials, extended towards the metal, though in a glass they can bend. ", "method": "XPS binding energies by ΔSCF in VASP 6.6.1, with plane waves to 420 eV and PAW potentials, in the meta-GGA r²SCAN, the meta-GGA LAK and the GGA PBEsol, each self-consistent. A binding energy is the total energy with one core electron taken from one atom, less the ground state's, with the atoms held. The valence electrons relax about the hole. The hole is spherical and has no spin, and the other core electrons are frozen, so there are no multiplets, spin–orbit splittings, satellites or widths. The structures were relaxed beforehand in our DFT code's r²SCAN. The runs have the one k-point (¼, ¼, 0), 0.2 eV of Gaussian smearing and no spin. The electron goes to the Fermi level, so the cell stays neutral. The hole's periodic images are removed by this study's own model of a Gaussian charge between grounded plates, with the oxide's calculated optical permittivity. The metal's electrons screen the hole, partly on its own atom, whose gain is counted in the bands within about 1 eV of the Fermi level. Holes are made only in the metal and within about 5.5 Å of it, since in so small a cell a further one and its images can pull the oxide's conduction band down to the Fermi level. The defect has the lowest form that a search found near its site, from starts that were built by rule or proposed by learned potentials. It's named as it was built, and its bonds show what it became. Only a few of the added and near atoms have a hole. Most near ones were picked for a bond to an added atom or for the largest change of their potential in our DFT code, so they aren't typical. The Fermi level sets its charge. Its own images are removed by that model too, with the static permittivity and a charge that is fitted to the far atoms' levels. The PAW files are Al_GW, C, Hf_sv_GW, O and Ti_sv. Where mixing didn't settle, a run went on by direct minimisation, and any error from FEXCP is that first try's.", "known_errors": "Against measurements, this study's HSE06 values (r²SCAN's at metals) were off on average by 0.32 eV (28.4%) in 55 shifts of atoms at interfaces or defects (with the right sign in 50 of the 51 of 0.3 eV or more), 0.33 eV (12.1%) in 16 shifts between layers (with the right sign in 16 of the 16 of 0.3 eV or more) and 0.42 eV (42% of a typical shift of 1 eV) in 38 lines counted from another element's or from a metal's Fermi level. Our marks are 25% with nine right signs in ten for each of the first two groups, and 0.5 eV for the third. By those, the first misses. Without GeO₂'s values, whose miss led us to change Ge's PAW file, the first group was 0.29 eV (26.6%) off, and the first misses. 49 more measured values have no calculated one. A measured peak's assignment to a bonding is itself often inferred, and some were measured on another shell, as Ga's and Ge's 3d. Of the shifts in the first two groups, O's 12 were 0.50 eV (32.1%) off. As a test of the frozen core, HSE06's shifts between gas molecules were set against all-electron ΔSCF in PySCF: Ti 2p was, in one shift, 0.29 eV (7%) too large; O 1s was, on average over 15 shifts, 0.02 eV (1%) off. The oxide's binding energies include this model's interface dipole, and are probably too high: against 18 measurements, such stacks' barriers for electrons in our DFT code's HSE06 were 0.8 eV off on average (25%) with oxidised interfaces and 1.3 eV (42%) with stoichiometric ones, mostly too low. In r²SCAN, in two stacks on Ru, a 4 × 4 mesh of k-points lowered the metal's line by 0.12 to 0.13 eV, which can be most of a metal atom's shift, and six of the oxide's by up to 0.06 eV (6% of a shift of 1 eV). In four stacks, twice the area moved eight of the oxide's lines by −0.07 to +0.12 eV. It raised most those whose hole draws part of an electron into the oxide, as happens where the barrier is low. ", "notes": ["With spin, our DFT code's r²SCAN gives some of the clean stack's atoms moments of up to 0.6 μB, which these runs lack."], "conventions": "A shift is positive where the binding energy is higher, and counts from a layer's mean line in the clean stack: Ti 2p from that of the electrode and O 1s from that of the amorphous HfO₂. A mean line is that of the layer's regular inner atoms, with their mean initial state and the mean screening of up to three of them. In the oxide they are those 3 to 5.5 Å from the metal, which screens them more than it would a thick film, and so unevenly that this zero is uncertain by a few tenths of an eV. A shift's initial-state part is that of the core's Kohn–Sham level in the ground state, and its final-state part is the rest, which comes from how the hole is screened. Each binding energy is calculated as a difference from the same line in a gas, and put on an absolute scale by the measured Ti 2p₃/₂ at 465.4 eV in TiCl₄ (as given in Kahk, Faraday Discuss., 236, 364, 2022) and O 1s at 539.9 eV in H₂O (as given in Huang, J. Chem. Theory Comput., 20, 7990, 2024). A shift uses no measured value. Bader charges are our DFT code's, in r²SCAN, without the hole. Atoms keep their numbers in the clean stack. A depth counts from the plane that divides two layers, which an interface's own atoms can lie on either side of. Added atoms follow the last. A change is an atom's binding energy with the defect, less its own in the clean stack. Places in Å count from the defect's centre, with z across the layers.", "mean_lines_of_the_clean_stack": [{"line": "Ti 2p", "layer": "electrode", "inner_atoms": 17, "of_which_a_hole_counts_in_the_mean": 1, "shift_eV": "the zero", "Ti 2p₃/₂ binding energy from the Fermi level, eV": {"r²SCAN": 454.23, "LAK": 454.17, "PBEsol": 454.62}, "standard_deviation_of_their_initial_state_shifts_in_PBEsol_eV": 0.08}, {"line": "O 1s", "layer": "amorphous HfO₂", "inner_atoms": 40, "of_which_a_hole_counts_in_the_mean": 3, "shift_eV": "the zero", "O 1s binding energy from the Fermi level, eV": {"r²SCAN": 531.42, "LAK": 531.39, "PBEsol": 531.46}, "standard_deviation_of_their_initial_state_shifts_in_PBEsol_eV": 0.31, "part of the line that is screening by the other layers, in the continuum model, eV": -0.3}], "the_same_atoms_in_the_clean_stack": [{"atom": "Ti46", "place": "4.1 Å into the electrode from the electrode's outer plane at interface 1", "bonds_angstrom": {"C66": 2.106, "C26": 2.118, "Al45": 2.818, "Al51": 2.88, "Al54": 3.014, "Al53": 3.088}, "bader_charge": 1.22, "Ti 2p shift, eV": {"r²SCAN": 0.07, "LAK": 0.07, "PBEsol": 0.07}, "parts_of_PBEsol's_shift_eV": {"initial_state": 0.08, "final_state": -0.01}, "Ti 2p₃/₂ binding energy from the Fermi level, eV": {"r²SCAN": 454.3, "LAK": 454.24, "PBEsol": 454.69}}, {"atom": "O218", "place": "2.0 Å into the amorphous HfO₂ from the electrode's outer plane at interface 1", "bonds_angstrom": {"Hf133": 2.0, "Ti86": 2.019, "Hf137": 2.051}, "bond_angles_degrees": [119, 120, 120], "bader_charge": -1.37, "O 1s shift, eV": {"r²SCAN": -0.56, "LAK": -0.6, "PBEsol": -0.51}, "parts_of_PBEsol's_shift_eV": {"initial_state": -0.19, "final_state": -0.32}, "O 1s binding energy from the Fermi level, eV": {"r²SCAN": 530.87, "LAK": 530.79, "PBEsol": 530.95}, "its_gain_of_electrons_with_the_hole_in_r²SCAN": -0.01}], "with_the_defect": [{"place": "2.0 Å into the electrode from the electrode's outer plane at interface 1", "atoms_with_a_hole": [{"atom": "Ti46", "which": "2.1 Å from the defect's centre", "place": "4.1 Å into the electrode from the electrode's outer plane at interface 1", "bonds_angstrom": {"C26": 2.116, "Al45": 2.804, "Al51": 2.865, "Ti65": 2.898, "Ti78": 2.915, "Ti77": 2.919, "Ti75": 2.934, "Al54": 2.973, "Al53": 3.047}, "bader_charge": 0.76, "Ti 2p shift, eV": {"r²SCAN": -0.16, "LAK": -0.19, "PBEsol": -0.1}, "parts_of_PBEsol's_shift_eV": {"initial_state": -0.02, "final_state": -0.08}, "Ti 2p₃/₂ binding energy from the Fermi level, eV": {"r²SCAN": 454.06, "LAK": 453.98, "PBEsol": 454.51}, "change_eV": {"r²SCAN": -0.23, "LAK": -0.27, "PBEsol": -0.18}, "parts_of_PBEsol's_change_eV": {"initial_state": -0.1, "final_state": -0.08}}, {"atom": "O218", "which": "4.1 Å from the defect's centre", "place": "2.0 Å into the amorphous HfO₂ from the electrode's outer plane at interface 1", "bonds_angstrom": {"Ti86": 1.995, "Hf133": 1.997, "Hf137": 2.045}, "bond_angles_degrees": [118, 120, 121], "bader_charge": -1.36, "O 1s shift, eV": {"r²SCAN": -0.59, "LAK": -0.65, "PBEsol": -0.52}, "parts_of_PBEsol's_shift_eV": {"initial_state": -0.15, "final_state": -0.37}, "O 1s binding energy from the Fermi level, eV": {"r²SCAN": 530.83, "LAK": 530.74, "PBEsol": 530.95}, "its_gain_of_electrons_with_the_hole_in_r²SCAN": -0.03, "change_eV": {"r²SCAN": -0.03, "LAK": -0.05, "PBEsol": -0.01}, "parts_of_PBEsol's_change_eV": {"initial_state": 0.03, "final_state": -0.04}}], "near_atoms_angstrom": {"Ti78": [-1.36, -1.44, -0.12], "Ti77": [1.46, -1.37, 0.05], "Ti75": [-1.42, 1.44, -0.06], "Ti65": [1.42, 1.43, 0.08], "Ti46": [0.14, 0.06, -2.12], "Ti86": [-0.3, -0.05, 2.21], "Al91": [0.0, 2.77, 2.0], "Al85": [2.8, 0.09, 2.02], "Al93": [-2.98, 0.07, 1.76], "Al94": [0.12, -3.06, 1.8], "Al53": [-2.91, 0.01, -2.08], "Al51": [0.0, 2.92, -2.09], "Al54": [0.03, -2.91, -2.09], "Al45": [2.94, 0.04, -2.11], "C80": [-2.9, -2.89, 0.0], "O218": [-0.29, -0.99, 3.98], "C70": [2.92, -2.89, -0.09]}, "PBEsol's initial-state changes of the near atoms' lines, with no hole, eV": {"Ti78 2p": 0.0, "Ti77 2p": -0.02, "Ti75 2p": 0.0, "Ti65 2p": 0.01, "Ti46 2p": -0.1, "Ti86 2p": 0.0, "Al91 2p": -0.09, "Al85 2p": -0.09, "Al93 2p": -0.08, "Al94 2p": -0.03, "Al53 2p": -0.03, "Al51 2p": -0.04, "Al54 2p": -0.05, "Al45 2p": -0.05, "C80 1s": 0.03, "O218 1s": 0.03, "C70 1s": 0.02}}], "agreement_of_the_functionals_on_the_changes": {"margin": 0.1, "all methods": {"on_each_atom's_sign": {"agree": 1, "disagree": 0, "too_close_to_tell": 1}, "on_each_pair's_order": {"agree": 1, "disagree": 0}}, "LAK against r²SCAN": {"on_each_atom's_sign": {"agree": 1, "disagree": 0, "too_close_to_tell": 1}, "on_each_pair's_order": {"agree": 1, "disagree": 0}, "mean_difference": -0.03, "mean_absolute_difference_as_percent_of_the_mean_size": 23.1, "mean_absolute_difference_in_changes_between_atoms_as_percent_of_their_mean_size": 10.0}, "PBEsol against r²SCAN": {"on_each_atom's_sign": {"agree": 1, "disagree": 0, "too_close_to_tell": 1}, "on_each_pair's_order": {"agree": 1, "disagree": 0}, "mean_difference": 0.035, "mean_absolute_difference_as_percent_of_the_mean_size": 26.9, "mean_absolute_difference_in_changes_between_atoms_as_percent_of_their_mean_size": 15.0}}, "median minutes for one hole on 32 CPUs, with each functional starting from the last one's orbitals": {"PBEsol": 17.8, "r²SCAN": 13.8, "LAK": 15.1}, "run_times": ["single points of the ground state in VASP, in PBEsol, then r²SCAN, then LAK, 2 runs (284 to 285 atoms): 2,247 to 4,732 s each on 32 vCPUs (AMD EPYC).", "single points with a core hole in VASP, in PBEsol, then r²SCAN, then LAK, 8 runs (284 to 285 atoms): 1,966 to 5,094 s each on 32 vCPUs (AMD EPYC, Intel Xeon)."]}